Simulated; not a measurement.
{"formula": "Ag2In2Te3Se", "space_group": "C2", "property": "Seebeck coefficient against doping and temperature", "of": {"carriers": "electrons"}, "method": {"name": "Boltzmann equation at a constant relaxation time, on HSE06's bands with spin–orbit coupling, as our own script fitted them to its levels and r²SCAN's", "program": "The DFT code and BoltzTraP2 26.3.1", "known_error": "In our tests on 16 doped crystals with gaps under 1 eV in r²SCAN, it missed 66 measured coefficients by 20 μV/K in the median, and nine in ten by under 70."}, "notes": ["BoltzTraP2 interpolated the bands from 274 k-points that symmetry leaves distinct, and misses further points near the edges by about 1 meV.", "Each mass is that of one parabolic band with as many electrons and the same conductivity or Seebeck coefficient. Those are of the electrons alone, and count the undoped crystal's own among them.", "The values without an axis are for grains of all orientations side by side. In so low a symmetry the axes are the conductivity's principal ones, which are found anew at each doping and temperature.", "While one sign of carrier conducts, the coefficient depends on how the relaxation time changes with energy, and not on its length. The second set of values has scattering in proportion to the density of states, which in doped crystals missed measurements by more, nearly always falling short, and sometimes had the wrong sign.", "The highest power factor is sought among the dopings of 10¹⁷ to 10²¹ per cm³ that give the coefficient the carriers' own sign, and leave the Fermi level within 0.5 eV of the gap.", "Doping only moves the Fermi level in the static crystal's bands, which is crude at 10²¹ per cm³. Phonon drag and polarons are left out, and whether the crystal can be so doped or so heated isn't calculated.", "The remaining notes are on the crystal's structure and ground state.", "r²SCAN+rVV10 puts Cu's and Ag's filled d levels too high, so such a compound's gap is typically 0.6 to 1.1 eV too narrow, and can close.", "With spin–orbit coupling a gap in r²SCAN+rVV10 is usually too narrow, so it needn't be nearer the real one than the gap without."], "caution": "Some of these results are doubtful; see the notes after them.", "values": {"net_doping_per_cm3": [1e+18, 1e+19, 1e+20, 1e+21], "seebeck_coefficient_microvolt_per_K": {"300 K": [-187, -62, null, null], "600 K": [-279, -117, null, null], "900 K": [-336, -164, null, null]}, "seebeck_coefficient_with_scattering_by_density_of_states_microvolt_per_K": {"300 K": [-136, -25, null, null], "600 K": [-215, -59, null, null], "900 K": [-266, -94, null, null]}, "seebeck_coefficient_by_axis_microvolt_per_K": {"best conducting": {"300 K": [-188, -62, null, null], "600 K": [-278, -117, null, null], "900 K": [-335, -164, null, null]}, "second": {"300 K": [-186, -62, null, null], "600 K": [-278, -118, null, null], "900 K": [-336, -165, null, null]}, "third": {"300 K": [-188, -62, null, null], "600 K": [-279, -117, null, null], "900 K": [-336, -164, null, null]}}, "conductivity_over_relaxation_time_1e18_per_ohm_m_s": {"300 K": [0.29, 2.3, null, null], "600 K": [0.26, 2.2, null, null], "900 K": [0.23, 2.0, null, null]}, "conductivity_over_relaxation_time_by_axis_1e18_per_ohm_m_s": {"best conducting": {"300 K": [0.31, 2.5, null, null], "600 K": [0.27, 2.3, null, null], "900 K": [0.24, 2.1, null, null]}, "second": {"300 K": [0.28, 2.2, null, null], "600 K": [0.25, 2.1, null, null], "900 K": [0.22, 1.9, null, null]}, "third": {"300 K": [0.28, 2.2, null, null], "600 K": [0.24, 2.1, null, null], "900 K": [0.22, 1.9, null, null]}}, "undoped_seebeck_coefficient_microvolt_per_K": {"600 K": -469, "900 K": -311}, "undoped_seebeck_coefficient_with_scattering_by_density_of_states_microvolt_per_K": {"600 K": -667, "900 K": -442}, "undoped_seebeck_coefficient_by_axis_microvolt_per_K": {"best conducting": {"600 K": -432, "900 K": -292}, "second": {"600 K": -476, "900 K": -312}, "third": {"600 K": -505, "900 K": -331}}, "undoped_conductivity_over_relaxation_time_1e18_per_ohm_m_s": {"600 K": 0.0012, "900 K": 0.031}, "undoped_conductivity_over_relaxation_time_by_axis_1e18_per_ohm_m_s": {"best conducting": {"600 K": 0.0014, "900 K": 0.033}, "second": {"600 K": 0.0012, "900 K": 0.029}, "third": {"600 K": 0.0012, "900 K": 0.029}}, "undoped_carriers_of_each_sign_per_cm3": {"600 K": 4000000000000000.0, "900 K": 1.1e+17}, "fermi_level_above_the_conduction_band_bottom_eV": {"300 K": [0.02, 0.17, null, null], "600 K": [-0.03, 0.15, null, null], "900 K": [-0.11, 0.11, null, null]}, "conductivity_mass_in_electron_masses": {"300 K": [0.097, 0.12, null, null], "600 K": [0.11, 0.13, null, null], "900 K": [0.13, 0.14, null, null]}, "seebeck_mass_in_electron_masses": {"300 K": [0.086, 0.098, null, null], "600 K": [0.092, 0.1, null, null], "900 K": [0.1, 0.11, null, null]}, "highest_power_factor_over_relaxation_time_1e10_W_per_m_K2_s": {"300 K": 1.1, "600 K": 3.0, "900 K": 5.5}, "doping_at_that_power_factor_per_cm3": {"300 K": 2e+18, "600 K": 8e+18, "900 K": 2e+19}, "seebeck_coefficient_at_that_power_factor_microvolt_per_K": {"300 K": -137, "600 K": -132, "900 K": -130}, "gap_of_these_bands_eV": 0.79}, "structure": {"cell": {"a": 13.973, "b": 6.412, "c": 6.362, "beta": 116.46}, "sites": [["Ag", "4c", 0.1181, 0, 0.8545], ["In", "4c", 0.1224, 0.4795, 0.381], ["Te", "2a", 0, 0.7389, 0], ["Te", "4c", 0.2502, 0.7359, 0.7578], ["Se", "2b", 0, 0.2462, 0.5]], "relaxed_in": "r²SCAN+rVV10", "starting_structure": "a calculated one from the Open Quantum Materials Database"}, "ground_state": {"method": "r²SCAN+rVV10", "program": "dft", "energy_above_hull_meV_per_atom": 6, "magnetic_order": "none"}, "notes_on_the_results": {"notes": ["The bands are r²SCAN's, corrected by a fit to HSE06's own levels at 37 k-points. Near the edges the fit misses a point that is left out of it by about 3 meV, on average.", "The bands have a gap of 0.79 eV, against a gap of 0.38 eV in r²SCAN with spin–orbit coupling. HSE06 was made self-consistent on a thin k-mesh, which can widen a narrow gap by about 0.05 eV.", "Within 0.3 eV of their bottom, the conduction bands have minima at Γ (one valley).", "The undoped values hang on the gap, and the coefficient above all on the assumption that electrons and holes have the same relaxation time. At 600 K they hold only for a perfect crystal, since a real one's defects can outnumber so few carriers. At 300 K the gap is too wide for the sums to give them.", "A null Seebeck coefficient at one doping is where the Fermi level would lie over 0.5 eV beyond the gap, which wasn't calculated."]}, "run_times": {"this_property": ["r²SCAN single point, 2 runs (8 atoms): 12 s (36 k-points) and 19 s (147 k-points) on 4 vCPUs (AMD EPYC).", "r²SCAN single point with band energies (8 atoms, 96 k-points, bands at 141 k-points): 12 s on 16 vCPUs (AMD EPYC).", "r²SCAN single point with band energies (8 atoms, 96 k-points, bands at 5 k-points): 18 s on 4 vCPUs (AMD EPYC).", "r²SCAN+SOC single point with band energies, 6 runs (8 atoms, 75 k-points): from 21 s (bands at 7 k-points) to 60 s (bands at 99 k-points) on 16 vCPUs (AMD EPYC), summing to 4.0 min.", "Gaussian-process model of a hybrid's correction to the bands, 3 runs: 1 to 2 s each on 4 vCPUs (AMD EPYC), summing to 4 s.", "HSE06+SOC single point with band energies, 2 runs (8 atoms, 16 k-points, light settings): 3.8 min (bands at 12 k-points) and 4.1 min (bands at 18 k-points) on 16 vCPUs (AMD EPYC).", "BoltzTraP2, band interpolation and Boltzmann transport (8 atoms, 8 bands, 274 irreducible k-points): 11 s on 4 vCPUs (AMD EPYC).", "BoltzTraP2, band interpolation and search for valleys (8 atoms, 8 bands, 274 irreducible k-points): 11 s on 4 vCPUs (AMD EPYC).", "Together these used 3.3 vCPU-hours."]}}